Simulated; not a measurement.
{"material": "amorphous Nb₄₉Ta₃₁Zr₂₀ oxide", "family": "optical oxide films and glasses", "design": {"base": "Nb", "second": "Ta", "second_percent": 31, "third": "Zr", "third_percent": 20, "fourth": null, "fourth_percent": 0}, "nominal_atomic_percent": {"Nb": 14.41, "O": 70.59, "Ta": 9.12, "Zr": 5.88}, "method": "One cell of this glass, which learned potentials quenched from the melt and DFT then relaxed. One cell's values scatter about the glass's. Springs kept the hot anions from pairing. So fast a quench leaves more disorder than a real glass has, and the composition may really crystallise or unmix. VASP then calculated the cells in r²SCAN+rVV10 at one k-point, without spin. A cell counts as relaxed if no force is over 0.15 eV/Å. A learned potential proposes how the ions follow a strain or a field, and directions in which it slides are pinned. That can leave one cell's modulus a fifth too high. The moduli are Voigt's averages, an upper bound. Neighbours are counted within 1.32 times the cation's usual distance to its three nearest anions, and their means are over the cations. The mean bond length averages each kind of bond's median. The formation energy is from the elements' crystals and molecules, whose runs had their own cutoff and k-meshes, with no correction. The electrons' responses are plain r²SCAN's. The spectrum is of independent electrons on a finer mesh, with the empty bands raised by HSE06's shift. Tauc's line is fitted where α is 30,000 to 200,000 per cm, and no gap is given where it ends well below the cells' lowest transitions. The index is at 633 nm, from ε∞ in a finite field, with that spectrum's dispersion.", "check_against_measurements": {"summary": "Against measurements on dense films and bulk glasses of oxides and oxynitrides, this method's mean error, and its root-mean-square error in a change, were: density 1% low and 5% (45 cases); Young's modulus 18% low and 21% (29 cases); index 1% high and 3% (34 cases); dielectric constant κ 3% low and 37% (76 cases); Tauc gap 13% low and 23% (31 cases, and 1 with no value). Over amorphous materials of all sorts, they were 1% high and 2% for 50 bond lengths, and 1% high and 13% for 53 coordination numbers. No formation energy or thermal conductivity was compared.", "properties": {"density": {"bar": "met", "least_change_taken_as_resolved": "12%"}, "Young's modulus": {"bar": "missed, with an error in a change of 21% (23% among films), against a bar of 11% and 64% for predicting no change", "least_change_taken_as_resolved": "26%"}, "refractive index": {"bar": "missed, with an error in a change of 4.1% among films, against a bar of 3.5% and 19% for predicting no change", "least_change_taken_as_resolved": "7%"}, "dielectric constant κ": {"bar": "missed, with an error in a change of 37% (45% among films), against a bar of 15% and 90% for predicting no change", "least_change_taken_as_resolved": "57%"}, "Tauc gap": {"bar": "missed, with an error in a change of 23%, against a bar of 9% and 39% for predicting no change", "least_change_taken_as_resolved": "26%"}, "mean bond length": {"bar": "missed, with an error in a change of 2.7% among films, against a bar of 2% and 22% for predicting no change", "least_change_taken_as_resolved": "4%"}, "mean coordination number": {"bar": "missed, with an error in a change of 13% (15% among films), against a bar of 10% and 69% for predicting no change", "least_change_taken_as_resolved": "17%"}}}, "atoms_in_the_cell": {"Nb": 14, "O": 72, "Ta": 10, "Zr": 6}, "density_g_per_cm3": 5.213, "youngs_modulus_gpa": 55.393, "mean_coordination": 5.8, "mean_bond_length_angstrom": 1.992, "formation_energy_ev_per_atom": -3.029, "static_dielectric_constant": 16.909, "refractive_index": 2.054, "tauc_gap_ev": 4.388, "bulk_modulus_gpa": 42.16, "shear_modulus_gpa": 21.621, "electronic_dielectric_constant": 4.033, "hse06_gap_between_levels_at_gamma_ev": 4.158, "failures": [], "structure_from_the_learned_potential": {"cubic_cell_side_angstrom": 11.603, "positions_angstrom": {"Nb": [[7.312, 7.828, 11.275], [6.957, 2.844, 2.156], [0.645, 3.087, 8.516], [3.679, 8.96, 7.482], [5.875, 11.497, 4.073], [2.535, 10.466, 10.063], [10.581, 9.164, 7.023], [4.365, 3.484, 8.737], [7.235, 7.967, 3.688], [9.677, 2.867, 6.61], [10.716, 8.272, 10.119], [11.197, 9.796, 3.654], [9.971, 1.542, 3.208], [6.001, 5.801, 7.573]], "O": [[2.089, 7.164, 0.157], [8.632, 4.158, 10.768], [4.392, 4.787, 7.334], [8.668, 7.06, 4.368], [1.141, 4.929, 8.036], [1.077, 1.301, 9.206], [6.887, 6.079, 10.903], [2.604, 3.18, 8.979], [11.395, 8.597, 0.253], [0.289, 8.528, 8.427], [0.07, 3.041, 6.721], [7.158, 2.323, 0.298], [1.016, 10.237, 2.515], [1.298, 6.587, 5.772], [4.926, 2.019, 7.789], [3.718, 0.234, 10.427], [11.424, 6.515, 9.591], [6.855, 5.364, 6.061], [10.708, 11.451, 4.109], [5.163, 2.94, 10.496], [9.68, 0.228, 10.28], [7.572, 8.198, 1.589], [8.884, 9.394, 11.492], [9.439, 4.823, 8.094], [3.158, 3.998, 2.83], [3.495, 8.792, 9.966], [4.863, 2.083, 1.441], [7.092, 10.085, 3.151], [6.307, 4.509, 1.173], [2.328, 9.955, 0.454], [3.012, 8.636, 2.531], [9.675, 9.26, 2.746], [4.163, 6.056, 1.137], [5.641, 3.67, 3.38], [8.71, 3.029, 2.681], [7.069, 8.876, 9.665], [5.228, 10.099, 7.527], [2.616, 0.844, 2.584], [6.86, 1.101, 2.958], [9.268, 6.97, 10.552], [9.665, 9.365, 9.007], [6.586, 11.575, 5.714], [7.064, 11.084, 0.334], [9.423, 4.419, 5.626], [3.134, 8.842, 5.723], [2.612, 7.385, 7.992], [6.126, 6.567, 3.216], [2.582, 10.362, 8.143], [4.297, 10.484, 3.8], [10.395, 2.006, 8.43], [3.668, 6.239, 4.024], [11.459, 2.205, 2.728], [7.696, 7.001, 7.784], [7.782, 10.805, 7.96], [0.585, 10.535, 10.061], [7.972, 2.221, 7.288], [10.931, 11.028, 7.379], [10.613, 7.07, 6.927], [6.523, 8.54, 5.287], [6.41, 4.456, 8.949], [9.604, 1.809, 5.124], [11.327, 3.899, 10.022], [4.648, 1.417, 4.378], [8.885, 8.96, 6.391], [9.307, 0.197, 1.888], [0.68, 7.701, 2.988], [5.455, 8.097, 11.596], [0.046, 9.132, 5.393], [4.218, 5.745, 9.938], [6.544, 0.599, 9.67], [4.626, 11.091, 1.2], [5.233, 7.58, 7.59]], "Ta": [[3.801, 2.266, 2.934], [6.734, 4.116, 10.936], [11.087, 0.274, 9.062], [3.193, 10.616, 2.215], [0.928, 6.683, 7.617], [3.919, 7.094, 11.08], [9.939, 5.145, 9.801], [4.695, 5.331, 2.745], [8.316, 10.241, 1.58], [1.352, 8.408, 1.336]], "Zr": [[6.601, 0.853, 7.597], [2.295, 7.563, 4.389], [6.96, 8.957, 7.384], [8.865, 6.228, 6.243], [8.034, 10.74, 9.997], [5.458, 0.849, 11.408]]}}, "structure_relaxed_by_dft": {"cubic_cell_side_angstrom": 11.528, "positions_angstrom": {"Nb": [[7.32, 7.786, 11.117], [6.875, 2.849, 2.188], [0.665, 2.946, 8.57], [3.679, 8.906, 7.58], [5.718, 11.403, 4.005], [2.42, 10.506, 9.973], [10.633, 9.125, 6.908], [4.317, 3.53, 8.687], [7.354, 7.918, 3.626], [9.684, 2.748, 6.607], [10.755, 8.302, 10.031], [11.042, 9.625, 3.58], [9.898, 1.498, 3.209], [6.04, 5.755, 7.484]], "O": [[2.064, 7.137, 0.052], [8.605, 4.156, 10.733], [4.357, 4.836, 7.292], [8.748, 6.945, 4.338], [1.084, 4.784, 8.012], [1.033, 1.066, 9.328], [6.858, 6.038, 10.812], [2.584, 3.022, 8.972], [11.235, 8.441, 0.333], [0.391, 8.478, 8.313], [0.165, 2.81, 6.753], [7.099, 2.322, 0.32], [0.877, 10.169, 2.379], [1.355, 6.449, 5.743], [4.901, 2.105, 7.697], [3.624, 0.3, 10.414], [11.408, 6.501, 9.539], [6.897, 5.232, 5.991], [10.659, 11.295, 4.064], [5.119, 2.942, 10.422], [9.537, 0.263, 10.295], [7.484, 8.139, 1.501], [8.8, 9.386, 11.404], [9.437, 4.737, 8.067], [3.121, 4.121, 2.769], [3.435, 8.831, 9.816], [4.759, 2.149, 1.426], [6.867, 10.004, 3.04], [6.222, 4.505, 1.18], [2.306, 9.884, 0.419], [2.925, 8.621, 2.539], [9.349, 9.149, 2.889], [4.188, 6.21, 1.127], [5.552, 3.68, 3.399], [8.625, 2.999, 2.739], [7.121, 8.825, 9.498], [5.215, 10.05, 7.513], [2.505, 0.93, 2.57], [6.741, 1.083, 2.892], [9.228, 6.988, 10.403], [9.72, 9.45, 8.929], [6.494, 11.468, 5.624], [6.93, 11.051, 0.312], [9.545, 4.299, 5.59], [3.108, 8.747, 5.827], [2.654, 7.224, 8.029], [6.227, 6.509, 3.209], [2.543, 10.393, 8.086], [4.074, 10.466, 3.854], [10.336, 1.914, 8.465], [3.73, 6.347, 4.008], [11.381, 2.186, 2.742], [7.72, 6.947, 7.657], [7.765, 10.795, 7.87], [0.436, 10.256, 10.081], [7.943, 2.202, 7.259], [10.967, 10.979, 7.258], [10.597, 7.026, 6.882], [6.585, 8.484, 5.207], [6.41, 4.429, 8.867], [9.554, 1.68, 5.132], [11.286, 3.826, 10.04], [4.562, 1.443, 4.339], [8.924, 9.006, 6.317], [9.243, 0.159, 1.884], [0.612, 7.664, 2.97], [5.432, 8.106, 11.308], [0.184, 9.034, 5.277], [4.199, 5.596, 9.911], [6.406, 0.611, 9.567], [4.544, 11.1, 1.288], [5.262, 7.546, 7.571]], "Ta": [[3.713, 2.358, 2.929], [6.699, 4.096, 10.868], [10.921, 0.132, 9.046], [3.052, 10.624, 2.218], [0.974, 6.562, 7.592], [3.895, 7.063, 10.925], [9.929, 5.119, 9.766], [4.702, 5.395, 2.716], [8.159, 10.201, 1.542], [1.341, 8.334, 1.31]], "Zr": [[6.52, 0.865, 7.492], [2.26, 7.576, 4.416], [6.974, 8.919, 7.263], [8.906, 6.085, 6.169], [7.917, 10.724, 9.906], [5.369, 0.901, 11.34]]}}, "run_times": ["melt and quench on the learned potential PET-MAD-S 1.6 (with VASP's single points, to correct its pressure), 6 runs (102 atoms): 4,000 to 9,154 s each on 4 vCPUs (AMD EPYC, Intel Xeon).", "r²SCAN+rVV10 relaxation in VASP, 6 runs (102 atoms): 447 to 1,849 s each on 16 vCPUs (AMD EPYC, Intel Xeon).", "r²SCAN response to a field in VASP, 4 runs (102 atoms): 3,177 to 4,933 s each on 16 vCPUs (AMD EPYC, Intel Xeon).", "r²SCAN response to a field in VASP (again, by damped steps, as the Born charges had missed their sum rule), 2 runs (102 atoms): 4,996 to 6,195 s each on 16 vCPUs (AMD EPYC, Intel Xeon).", "r²SCAN+rVV10 force constants in VASP, 4 runs (102 atoms): 819 to 1,054 s each on 16 vCPUs (AMD EPYC).", "r²SCAN+rVV10 elastic constants in VASP, 6 runs (102 atoms): 1,000 to 3,512 s each on 16 vCPUs (AMD EPYC, Intel Xeon).", "HSE06 levels in VASP, 4 runs (102 atoms): 278 to 356 s each on 16 vCPUs (AMD EPYC, Intel Xeon).", "r²SCAN optical spectrum in VASP, 4 runs (102 atoms): 641 to 1,116 s each on 16 vCPUs (AMD EPYC, Intel Xeon)."]}